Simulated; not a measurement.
{"property": "adsorption energy", "adsorbate": "CH2F2", "adsorbate_name": "difluoromethane", "adsorbate_formula": "CH2F2", "surface": "bare CoSi₂(111), ending in a Si–Co–Si trilayer", "series": ["Adsorption of the fluoromethanes on bare CoSi₂(111), ending in a Si–Co–Si trilayer, changing the number of F", "Adsorption of compounds of C on bare CoSi₂(111), ending in a Si–Co–Si trilayer, changing the ligands", "Adsorption of CH2F2 on bare silicides and aluminides, changing the compound"], "definition": "The energy of the slab with one adsorbate, less those of the relaxed clean slab and the free adsorbate, so that a negative one means binding. It has no zero-point, thermal or spin–orbit term.", "method": "Plane-wave PAW DFT, with a dipole correction and Gaussian smearing of 0.2 eV, extrapolated to none. r²SCAN+rVV10 relaxed the slabs at a cutoff of 570 eV with a shifted 3×3 mesh. rev-vdW-DF2 and vdW-DF2 each relaxed the lowest structure and its references again, with no search of its own (so a looser form may be lower in it) and with the slab scaled to its own lattice, at 510 eV (570 for vdW-DF2). The free adsorbate is in a box, at Γ with 0.01 eV of smearing. The DFT code's cutoffs are the middle of a smooth edge, and its single points have its search for lower electronic states. The slab's runs have no spin.", "slab": "The slab was cut from the bulk crystal, with 3 Si–Co–Si trilayers. The lowest is held at the bulk's places. Its cell has 54 Si and 27 Co, and one adsorbate on one side, which is 0.91 per nm².", "search": "The learned potential PET-MAD with D3 and another learned potential proposed poses from 208 starts and 48 further moves. DFT took a few steps in 10 trials, and went on to relax 4. The search was for the whole molecule, and didn't look for its reactions, whose products may lie much lower. Starts were put in contact, so a barrier may lie between the gas and a structure here.", "known_errors": "This sort of face wasn't checked against measurements. On others r²SCAN+rVV10 mostly bound small adsorbates too strongly, with mean errors of 23% for atoms, radicals and CO on bare metals, 31% for other molecules there and 41% on bare conducting compounds. Against the RPA on its own structures, on Cu, Ru, Mo and TiN, r²SCAN+rVV10 bound molecules more strongly by 0.42 eV on average (44%, in 38 cases), and atoms and radicals by 0.45 eV (12%, in 17). rev-vdW-DF2 did so by 21% and 13%. In 70 random cases, two searches that were at least as thorough as this one differed by over 0.05 eV in five (by up to 1.2 eV, or about 50%), and in a sixth only one of them found a minimum with the molecule whole. So a lower structure is missed in a few per cent or more. In 25 cases, 1.3 to 2 times the area moved the energy by 0.02 eV on average (1%), and 0.19 at most. On ten metallic faces two more held layers moved CO's and O's energies by 0.06 eV on average (2%), and by 0.13 at most.", "adsorption_energy_eV": {"r²SCAN+rVV10": -0.21, "rev-vdW-DF2": -0.18, "vdW-DF2": -0.19}, "agreement": "The 3 functionals agree on the sign. They span 0.03 eV, or 14% of r²SCAN+rVV10's value.", "in_r²SCAN+rVV10": {"geometry": {"about": "A bond here is a distance within 0.4 Å of the sum of two covalent radii, or 0.3 Å with H.", "binding": "No atom of it is within bonding distance of the surface, and it has no ordinary hydrogen bond.", "pair_that_comes_nearest_to_a_bond_ang": {"adsorbate F to surface Si": 3.45}, "height_of_its_lowest_F_over_the_outermost_Si_ang": 3.01, "its_most_changed_bonds_free_and_adsorbed_ang": {"C–F": [[1.359, 1.362], [1.36, 1.362]], "C–H": [[1.092, 1.093], [1.092, 1.092]]}, "largest_move_in_the_slab_but_for_H_ang": {"Co": 0.02}, "shortest_distance_to_its_periodic_images_ang": 9.06}, "parts_of_the_energy_eV": {"straining_the_slab": 0.0, "straining_the_adsorbate": 0.0, "joining_the_two_in_those_shapes": -0.21}, "rVV10's_term_within_the_whole_eV": -0.13, "bader_charges_e": {"net_on_the_adsorbate's_atoms": -0.04}, "dipole_of_the_free_adsorbate_debye": 1.88, "work_function_clean_and_covered_eV": [5.33, 5.04], "vibrations": {"about": "Harmonic and unscaled. The slab is fixed. Modes against the surface are rough, and those under 100 cm⁻¹ aren't listed.", "free_per_cm": [3103, 3029, 1525, 1446, 1267, 1182, 1109, 1067, 528], "adsorbed_per_cm": [3101, 3022, 1511, 1442, 1265, 1174, 1100, 1047, 525, 107], "change_of_zero_point_energy_on_adsorption_eV": 0.01}, "structure": {"about": "In Å, from the slab's nearest atom, with z along the outward normal.", "cell_ang": [[11.259, 0.0, 0.0], [-5.629, 9.75, 0.0], [0.0, 0.0, 25.0]], "adsorbate": ["C -0.14 -2.14 3.35", "H 0.02 -2.04 4.43", "H 0.68 -1.75 2.74", "F -1.29 -1.49 3.01", "F -0.31 -3.47 3.07"], "nearest_atoms_of_the_slab": ["Si 0.00 0.00 0.00", "Si 1.88 -3.25 0.00", "Si -1.87 -3.25 0.00", "Co 0.01 -2.17 -0.67", "Si -3.75 0.00 0.01", "Si 0.00 -6.50 0.01", "Si 1.89 -1.08 -1.44", "Co -3.75 -2.17 -0.65", "Si 3.76 0.00 0.02", "Co -1.87 -5.42 -0.65"]}}, "as_the_other_functionals_relaxed_it": {"rev-vdW-DF2": {"lattice_longer_by_percent": 0.8, "distance_from_its_F_to_Si_ang": 3.29}, "vdW-DF2": {"lattice_longer_by_percent": 3.1, "distance_from_its_F_to_Si_ang": 3.58}}, "orbital_levels_from_the_vacuum_eV": {"about": "An empty level within 1.2 eV of the vacuum is left out.", "r²SCAN+rVV10": {"free_adsorbate": {"highest_filled": -8.54}}}, "runs_below": "They are those on the slab with its adsorbate, and any that ran out of memory. The references' had like inputs, and are left out with their warnings. The first steps were stopped after six on purpose, which the DFT code can call a failure.", "run_times": ["relaxations with a learned potential, and not DFT (86 atoms): 12 s on one shared H100.", "search for poses with the learned potential PET-MAD-S 1.6.0 and D3 (86 atoms): 1,466 s on 16 vCPUs (AMD EPYC).", "r²SCAN+rVV10 first steps from several poses in the DFT code, 3 runs (86 atoms): 1,290 to 1,870 s each on 8 vCPUs (AMD EPYC, Intel Xeon).", "r²SCAN+rVV10 relaxation, 4 runs (86 atoms): 88 to 310 s each on 8 vCPUs (AMD EPYC, Intel Xeon).", "r²SCAN+rVV10 forces at displaced structures, for vibrations, in the DFT code (86 atoms): 2,180 s on 8 vCPUs (AMD EPYC).", "r²SCAN+rVV10 single point, 4 runs (86 atoms): 208 to 293 s each on 8 vCPUs (AMD EPYC).", "rev-vdW-DF2 relaxation (86 atoms): 1,006 s on 8 vCPUs (Intel Xeon).", "rev-vdW-DF2 single point (86 atoms): 76 s on 8 vCPUs (AMD EPYC).", "vdW-DF2 relaxation (86 atoms): 898 s on 8 vCPUs (Intel Xeon).", "vdW-DF2 single point (86 atoms): 190 s on 8 vCPUs (Intel Xeon)."]}